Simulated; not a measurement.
{"formula": "Ti4Au2Zn5", "space_group": "P2/m", "property": "magnetic ground state among collinear orders", "method": {"name": "r²SCAN", "program": "dft", "known_error": "On metals with no moment on V to Ni or in an f shell in our tests, it told rightly whether a magnet has a net moment or is an antiferromagnet in 4 of 7, gave moments to 7 of 18 that have no magnetic order, and made weak magnets' moments several times too large. Its competing phases and elements may have used any of our builds. Put on one zero, their energies agreed within 0.13 meV per atom in nine of ten, but about one magnetic run in fifty ended in another state."}, "notes": ["The moments are spins alone, and a site's is that within a sphere whose radius is about 0.4 of its atom's shortest bond.", "A label such as Ti1 counts that element's sites, in the structure's order.", "The values with spin–orbit coupling rest on a further run, with no atom moved and the spins started along c. All the others leave it out.", "The polarisation is averaged over about 0.1 eV.", "r²SCAN can give a metal moments that are too large, or that the real one lacks, and can choose the wrong order."], "caution": "Some of these results are doubtful; see the notes after them.", "values": {"magnetic_order": "ferrimagnetic", "kind_of_order_is_decided_in_this_method": true, "net_moment_μB_per_formula_unit": 0.04, "magnetisation_T": 0.003, "site_moments_μB": {"Ti1": -0.91, "Ti2": 0.9}, "spin_polarisation_at_fermi_level_percent": 11, "with_spin_orbit": {"sizes_of_spin_moments_μB": {"Ti": 0.89}}, "without_it_on_the_same_k_points": {"sizes_of_spin_moments_μB": {"Ti": 0.9}}, "list_of_orders": [{"order": "the ground state's order (spins opposed in none of the Ti2–Ti2 pairs at 2.76 Å, none at 2.84 Å, none of the Ti1–Ti1 pairs at 2.84 Å, none at 4.17 Å and all of the Ti1–Ti2 pairs at 4.26 Å)", "energy_meV_per_magnetic_atom": -5.8}, {"order": "spins opposed in none of the Ti2–Ti2 pairs at 2.76 Å, none at 2.84 Å, none of the Ti1–Ti1 pairs at 2.84 Å, all at 4.17 Å and none of the Ti1–Ti2 pairs at 4.26 Å", "energy_meV_per_magnetic_atom": -1.8}, {"order": "parallel spins", "energy_meV_per_magnetic_atom": 0}, {"order": "spins opposed in all of the Ti2–Ti2 pairs at 2.76 Å, none at 2.84 Å, none of the Ti1–Ti1 pairs at 2.84 Å, none at 4.17 Å and all of the Ti1–Ti2 pairs at 4.26 Å", "energy_meV_per_magnetic_atom": 17.5}]}, "structure": {"cell": {"a": 6.776, "b": 2.842, "c": 9.174, "beta": 93.96}, "sites": [["Ti", "2m", 0.2033, 0, 0.548], ["Ti", "2m", 0.3536, 0, 0.0986], ["Au", "2n", 0.4415, 0.5, 0.3542], ["Zn", "1b", 0, 0.5, 0], ["Zn", "2n", 0.0623, 0.5, 0.2848], ["Zn", "2n", 0.2879, 0.5, 0.8347]], "relaxed_in": "r²SCAN", "starting_structure": "a calculated one from the Alexandria database"}, "ground_state": {"method": "r²SCAN", "program": "dft", "energy_above_hull_meV_per_atom": 99}, "notes_on_the_results": {"notes": ["By their coarse meshes of k-points, the list's energies can be several meV off.", "Its opposed Ti moments are equal, as in an antiferromagnet, and it counts as ferrimagnetic only because no symmetry relates their sites. Spins are parallel out to 4.18 Å, and opposed in all of the Ti1–Ti2 pairs at 4.26 Å and in all at 4.31 Å.", "No state is clearly lower than this one, of those found from 36 collinear starts. The list's distances and energies, per Ti, are from rougher runs with fewer k-points, on the structure relaxed from parallel spins. With the two compared states relaxed and with the full k-points, this state lies 5.1 meV per Ti below parallel spins. The list leaves out further states, from +0.1 up."]}}